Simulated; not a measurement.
{"formula": "Nb2V2CoNi", "space_group": "Amm2", "property": "electric field gradients and quadrupole couplings", "method": {"name": "r²SCAN", "program": "our DFT code", "known_error": "In our tests on 74 crystals, none a known magnet or with a U, 83 quadrupole couplings lay typically 10% from the measured ones, but small ones can be far off, and in four salts with nearly degenerate d orbitals Fe's Mössbauer splittings were mostly 1.6 to 3 times too large."}, "notes": ["The gradients are for atoms at rest. Vzz is the tensor's principal value of largest size. A coupling is the size of eQVzz/h, for the isotope's tabulated quadrupole moment Q (Stone, IAEA, INDC(NDS)-0833, 2021). A site's number counts its element's sites in the structure's order.", "The gradient at Ni is less sure than the known error says. In our repeats of gradients over 0.3 × 10²¹ V/m² that passed our other checks, our DFT code's and VASP's sizes differed by over a quarter at 17 of 48 sites of Ni and 12 of 44 of Ir, against 4% of all others.", "The gradients are those of the magnetic state, whose order, uneven filling of the orbitals or slight distortion can give a site a gradient or an asymmetry that the structure's symmetry forbids. Where it makes a site's atoms differ, the largest is given. An NQR line leaves out the hyperfine field of that order, which would split it.", "The remaining notes are on the crystal's structure and ground state.", "r²SCAN puts the magnetic metals Cr, Fe and Co too low in energy beside many of their compounds, so one that has been made can seem unstable, most of all where that element is among its competing phases.", "r²SCAN can give a metal moments that are too large, or that the real one lacks, and can choose the wrong order."], "caution": "Some of these results are doubtful; see the notes after them.", "structure": {"cell": {"a": 8.001, "b": 4.906, "c": 8.471}, "sites": [["Nb", "4c", 0.1943, 0, 0], ["Nb", "4c", 0.3141, 0, 0.3337], ["V", "2a", 0, 0, 0.4909], ["V", "2b", 0.5, 0, 0.8107], ["V", "4d", 0, 0.2479, 0.2463], ["Co", "4c", 0.2547, 0, 0.6615], ["Ni", "4e", 0.5, 0.2449, 0.0624]], "relaxed_in": "r²SCAN", "starting_structure": "a calculated one, made by putting other elements into a structure from the Materials Project or the Crystallography Open Database and relaxing it with the learned potential PET-OMat"}, "values": {"sites": {"Nb1": {"Vzz_1e21_V_per_m2": 0.63, "asymmetry": 0.43, "Vzz_axis": "along c (towards a neighbouring Co)", "isotope": "93Nb", "quadrupole_coupling_size_MHz": 4.88, "highest_NQR_line_MHz": 0.802}, "Nb2": {"Vzz_1e21_V_per_m2": -2.7, "asymmetry": 0.38, "Vzz_axis": "at 29° to its shortest bond (to Ni)", "isotope": "93Nb", "quadrupole_coupling_size_MHz": 20.9, "highest_NQR_line_MHz": 3.44}, "V1": {"Vzz_1e21_V_per_m2": -2.61, "asymmetry": 0.93, "isotope": "51V", "quadrupole_coupling_size_MHz": 3.28, "highest_NQR_line_MHz": 0.637}, "V2": {"Vzz_1e21_V_per_m2": -1.95, "asymmetry": 0.73, "isotope": "51V", "quadrupole_coupling_size_MHz": 2.46, "highest_NQR_line_MHz": 0.496}, "V3": {"Vzz_1e21_V_per_m2": -2.34, "asymmetry": 0.94, "isotope": "51V", "quadrupole_coupling_size_MHz": 2.94, "highest_NQR_line_MHz": 0.57}, "Co": {"Vzz_1e21_V_per_m2": 1.21, "asymmetry": 0.74, "isotope": "59Co", "quadrupole_coupling_size_MHz": 12.3, "highest_NQR_line_MHz": 2.47}, "Ni": {"Vzz_1e21_V_per_m2": 2.99, "asymmetry": 0.99, "isotope": "61Ni", "quadrupole_coupling_size_MHz": 11.7, "highest_NQR_line_MHz": 6.76}}}, "ground_state": {"method": "r²SCAN", "program": "our DFT code", "energy_above_hull_meV_per_atom": 24, "magnetic_order": "antiferromagnetic"}, "notes_on_the_results": {"notes": ["By Löwdin's projections, Nb1's d orbitals hold 4.39 electrons, and dxy + dx²−y² − (dxz + dyz)/2 − dz² is −0.01, with z along the axis of Vzz; Nb2's d orbitals hold 4.43 electrons, and dxy + dx²−y² − (dxz + dyz)/2 − dz² is 0.00, with z along the axis of Vzz. These counts move charge from anions to cations, so they compare only between sites with like neighbours, and to about 0.03 electron. A positive imbalance makes Vzz more positive, but uneven p orbitals, which aren't counted, often outweigh it.", "At V1, V2, V3, Co and Ni, a coarser mesh of k-points may change the gradient by up to a quarter, or by 0.04 × 10²¹ V/m² where it is small.", "Where the asymmetry is near 1, Vzz's sign and axis say little."]}, "run_times": {"this_property": ["Our DFT code, r²SCAN single point with electric field gradients, 2 runs (24 atoms, spin-polarised): 5.7 min (300 k-points) and 9.4 min (576 k-points) on 16 vCPUs (AMD EPYC).", "Our DFT code, r²SCAN single point (24 atoms, 300 k-points, spin-polarised): 6.7 min on 16 vCPUs (AMD EPYC).", "Together these used 5.8 vCPU-hours."]}}